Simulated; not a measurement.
{"formula": "CaCo4(TeO3)4Cl2", "space_group": "C2/c", "property": "effective masses", "method": {"name": "r²SCAN+U+rVV10 without spin–orbit coupling or phonons, as the bare bands' conductivity masses, averaged over each edge's carriers at 300 K", "program": "The DFT code and BoltzTraP2 26.3.1"}, "notes": ["The layers lie in the bc plane.", "A carrier's mass is the harmonic mean over directions.", "The distance to the next band is the least at one k-point, among the states within 0.1 eV of the edge.", "A density-of-states mass is that of one band with both spins which would hold as many carriers.", "The moments are held in their order, which a real crystal may have lost at 300 K. Another order, even of nearly the same energy, can halve or double a heavy mass.", "Values are capped at 50 mₑ. A heavier mass is only rough, and the interpolation's noise can make it far too light.", "These masses can depend strongly on the U, and with the same U two codes differed by a quarter in one of our tests. Real carriers in such a crystal may hop as small polarons, which are left out.", "Coordinates of k are in the reciprocal axes of the conventional cell.", "The remaining notes are on the crystal's structure and ground state.", "In our tests on oxides, the gap in r²SCAN with a U missed measured ones by 0.5 eV on average, and was about as often too wide as too narrow.", "r²SCAN+U+rVV10 can choose the wrong magnetic order, or give one to a crystal that really has none."], "caution": "Some of these results are doubtful; see the notes after them.", "structure": {"cell": {"a": 19.449, "b": 5.307, "c": 16.831, "beta": 124.7}, "sites": [["Ca", "4e", 0, 0.2291, 0.25], ["Co", "8f", 0.001, 0.274, 0.6134], ["Co", "8f", 0.0975, 0.2869, 0.4854], ["Te", "8f", 0.1266, 0.1925, 0.14], ["Te", "8f", 0.1529, 0.1981, 0.8789], ["Cl", "8f", 0.2463, 0.1866, 0.6073], ["O", "8f", 0.0378, 0.3491, 0.1369], ["O", "8f", 0.0729, 0.1105, 0.5756], ["O", "8f", 0.0827, 0.0079, 0.397], ["O", "8f", 0.0858, 0.4719, 0.8643], ["O", "8f", 0.0942, 0.1079, 0.7486], ["O", "8f", 0.1011, 0.3597, 0.0277]], "relaxed_in": "r²SCAN+U+rVV10 (U = 2.3 eV on Co)", "starting_structure": "a measured one from the Crystallography Open Database"}, "values": {"electron_mass_mₑ": 3.7, "electron_masses_by_direction_mₑ": {"along b": 2.8, "at 8° from c": 3.0, "at 8° from the normal to the bc plane": 8.2}, "electron_mass_within_layers_mₑ": 2.9, "electron_density_of_states_mass_mₑ": 3.2, "effective_density_of_conduction_states_at_300_K_per_cm3": 1.4e+20, "conduction_bottom_at": "near k = (0, 0.47, 0)", "distance_to_the_next_conduction_band_of_its_spin_eV": 0.0, "distance_to_the_conduction_bottom_of_the_other_spin_eV": 0.06, "hole_mass_mₑ": 7.2, "hole_masses_by_direction_mₑ": {"along [101]": 4.5, "along b": 5.5, "at 9° from [10−1]": "over 50"}, "hole_mass_within_layers_mₑ": 9.0, "hole_density_of_states_mass_mₑ": 4.8, "effective_density_of_valence_states_at_300_K_per_cm3": 2.7e+20, "valence_top_at": "zone-boundary point k = (1, 0, 0)", "distance_to_the_next_valence_band_of_its_spin_eV": 0.0, "distance_to_the_valence_top_of_the_other_spin_eV": 0.1}, "ground_state": {"method": "r²SCAN+U+rVV10", "program": "dft", "energy_above_hull_meV_per_atom": 2, "magnetic_order": "ferrimagnetic"}, "notes_on_the_results": {"notes": ["Holes, whose edge lies at the zone-boundary point k = (1, 0, 0): 4.54 mₑ along [101], 5.50 along b and over 74 at 9° from [10−1], with a harmonic mean of 7.22. Within the layers the mass runs from 5.50 mₑ along b to 24.9 along c, with a harmonic mean of 9.01. Their density-of-states mass, that of one band with both spins which would hold as many carriers as all their valleys do, is 4.81 mₑ. At the edge's own wavevector, the next band of its spin lies 0.08 eV lower. Among the states within 0.1 eV of the edge, that vertical distance falls to zero. The other spin's edge lies about 0.10 eV lower.", "The remaining notes are on the crystal's structure and ground state.", "Its opposed Co moments are equal, as in an antiferromagnet, and it counts as ferrimagnetic only because no symmetry relates their sites."], "on_the_method": {"known_error": "We have no test on magnets or on bands as narrow as its electrons' and holes', whose masses depend strongly on the functional and the U, and whose real carriers often hop as small polarons."}}, "run_times": {"this_property": ["r²SCAN+U+rVV10 single point with band energies, 10 runs (46 atoms, 81 k-points, spin-polarised): from 48 s (bands at 5 k-points) to 5.0 min (bands at 160 k-points) on 16 vCPUs, summing to 29 min.", "BoltzTraP2, band interpolation and Boltzmann transport (46 atoms, 31 bands, 504 irreducible k-points): 25 s on 4 vCPUs (AMD EPYC).", "Together these used 7.8 vCPU-hours."]}}